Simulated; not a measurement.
{"formula": "Sr2Bi2O5", "space_group": "P2_1/c", "property": "large polarons", "method": {"name": "r²SCAN, by Fröhlich's model and Feynman's solution of it, from the band masses, the Born charges and the vibrations at Γ", "program": "dft", "known_error": "In our tests on six simple semiconductors and halides, the electrons' coupling lay within 20% of the value that follows from measurements in five (listed by Devreese, arXiv:cond-mat/0004497) and was half of it in CuCl (whose measured phonon we took from memory), and holes, edges of d or f bands and compounds of Pb, Bi or Po weren't tested."}, "notes": ["Spin–orbit coupling is left out. Where an edge is made of the levels of Bi, other than s levels, it can change that carrier's mass severalfold, and the other values change with the mass.", "Masses are in electron masses, at the polar phonons' energy from each band edge, and α is the Fröhlich coupling. The model leaves out short-range forces, which can trap a carrier whatever its α.", "Here k is in the reciprocal vectors of the cell that is given.", "The remaining notes are on the crystal's structure and ground state.", "With spin–orbit coupling a gap in r²SCAN is usually too narrow, so it needn't be nearer the real one than the gap without."], "caution": "The crystal's structure or ground state is in some doubt; see the notes after the results.", "values": {"electron_frohlich_coupling": 3.1, "electron_polaron_binding_meV": 151, "electron_polaron_mass_m_e": 1.9, "hole_frohlich_coupling": 3.25, "hole_polaron_binding_meV": 160, "hole_polaron_mass_m_e": 2.3, "mean_longitudinal_polar_phonon_meV": 47}, "structure": {"cell": {"a": 7.175, "b": 7.034, "c": 6.306, "beta": 103.94}, "sites": [["Sr", "4e", 0.3773, 0.0754, 0.2117], ["Bi", "4e", 0.1217, 0.6197, 0.2318], ["O", "2a", 0, 0, 0], ["O", "4e", 0.3064, 0.7007, 0.9542], ["O", "4e", 0.3214, 0.097, 0.7995]], "relaxed_in": "r²SCAN", "starting_structure": "a guess, made by putting other elements into another crystal's structure, and relaxing or resizing it with learned potentials"}, "ground_state": {"method": "r²SCAN", "program": "dft", "energy_above_hull_meV_per_atom": 16, "magnetic_order": "none"}, "notes_on_the_results": {"notes": ["ε∞ is 4.69 and ε₀ is 26.3, and 1/ε∞ − 1/ε₀, as a mean over directions, is 0.173. The longitudinal polar modes that screen most lie between 26 and 78 meV.", "Electrons, at the zone-boundary point k = (0.5, 0, 0): the conductivity mass is 0.92, and α uses ⟨√m⟩² = 1.0. Summed over the polar modes, α is 3.10, and with a mean phonon of 47 meV the length √(ħ/2mω) is 9.0 Å. The polaron is bound by 151 meV, and its mass is 1.9. By direction and band, the masses run from about 0.51 to 1.8 or more, so one mass stands for them only roughly.", "Holes, at Γ: the conductivity mass is 1.1, and α uses ⟨√m⟩² = 1.1. Summed over the polar modes, α is 3.25, and with a mean phonon of 47 meV the length √(ħ/2mω) is 8.4 Å. The polaron is bound by 160 meV, and its mass is 2.3. Another valley at the zone-boundary point k = (0.5, 0, 0), 0.08 eV further from the gap, is left out.", "The remaining notes are on the crystal's structure and ground state.", "The crystal lies 16 meV per atom above another structure of this formula, one from the Materials Project in space group Pnma.", "Without spin–orbit coupling, a wide gap in r²SCAN of an oxide of Bi is typically within about 10% of the measured edge of absorption."]}, "run_times": {"this_property": ["r²SCAN DFPT Γ-point phonons, permittivity and Born charges with their ground state (18 atoms, 60 k-points, further k-points of its own for the field's response): 86 s on 16 vCPUs (Intel Xeon).", "r²SCAN single point with band energies, 2 runs (18 atoms, 36 k-points, bands at 105 k-points): 19 to 24 s each on 16 vCPUs (Intel Xeon).", "r²SCAN single point with band energies, 2 runs (18 atoms, 36 k-points, bands at 5 k-points): 14 to 23 s each on 4 vCPUs (Intel Xeon).", "Together these used 37 vCPU-minutes."]}}